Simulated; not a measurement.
{"formula": "YRu4P12", "space_group": "Im-3", "property": "electron–phonon coupling and superconductivity", "method": {"name": "Harmonic phonons and their coupling to the electrons by linear response in r²SCAN, without spin–orbit coupling, and then the isotropic Eliashberg equations, with an assumed μ* of 0.13, the conventional value (arXiv:cond-mat/9604124), which we take at the phonons' root mean square energy", "program": "dft", "known_error": "In our tests on 39 superconductors it gave 0.3 to 5.5 times the measured transition temperature, and typically 1.3 times, on 20 its λ was typically 1.5 times the value inferred from experiment, and a few metals that hardly superconduct, or don't, got transitions of up to 12 K."}, "notes": ["The mesh of phonons stands for a supercell 14 Å wide. The electrons' smearing of 0.4 eV, with which the phonons were calculated, can hide a weak charge-density wave. For the sums over the Fermi surface, the phonons and their coupling were interpolated onto a much denser mesh.", "Our own script gets the gap at 0 K, which is Δ and not 2Δ, from the isotropic transition by Mitrović's fit, the coherence length from that gap, and the penetration depth from λ and the plasma energy, as means over directions for a crystal without defects."], "caution": "Some of these results are doubtful; see the notes after them.", "structure": {"cell": {"a": 8.051}, "sites": [["Y", "2a", 0, 0, 0], ["Ru", "8c", 0.25, 0.25, 0.25], ["P", "24g", 0, 0.1426, 0.357]], "relaxed_in": "r²SCAN", "starting_structure": "a calculated one from the Materials Cloud three-dimensional crystals database, as copied in the data set Massive Atomic Diversity"}, "values": {"electron_phonon_coupling_lambda": 0.64, "lambda_by_the_element_that_moves": {"Y": 0.08, "Ru": 0.24, "P": 0.33}, "three_lowest_branches_share_of_lambda_percent": 12, "most_strongly_coupled_share_of_the_zone_that_gives_half_of_lambda_percent": 38, "superconducting_temperature_K": 5.0, "superconducting_temperature_at_other_mu_star_K": {"0.10": 7.1, "0.16": 3.3}, "superconducting_temperature_anisotropic_K": 5.8, "superconducting_temperature_by_mcmillans_formula_K": 5.6, "superconducting_temperature_by_allen_and_dynes_formula_K": 5.8, "superconducting_gap_meV": 0.77, "gap_spread_percent": 12, "london_penetration_depth_nm": 160, "coherence_length_nm": 36, "sommerfeld_coefficient_with_phonon_enhancement_mJ_per_K2_per_mol_of_formula_units": 21, "states_of_both_spins_at_fermi_level_per_eV_per_atom": 0.32, "plasma_energy_eV": 1.6, "root_mean_square_fermi_speed_1e6_m_per_s": 0.22, "coupling_weighted_logarithmic_mean_phonon_energy_meV": 24, "coupling_weighted_root_mean_square_phonon_energy_meV": 30, "lambda_times_mean_square_phonon_energy_meV2": 580, "phonon_energy_below_which_half_of_lambda_lies_meV": 23, "highest_phonon_energy_meV": 60}, "measured": ["Measured: superconducting temperature 8.5 K (filled skutterudite)."], "ground_state": {"method": "r²SCAN", "program": "dft", "energy_above_hull_meV_per_atom": 50, "magnetic_order": "none"}, "notes_on_the_results": {"notes": ["The density of states is averaged over much less than 0.1 eV, and a mean over that range differs from it.", "The anisotropic transition temperature is from equations that let the gap vary over the Fermi surface, and follow the density of states away from the Fermi level. At a quarter of that temperature, the middle 90% of the states at the Fermi level have gaps of 0.85 to 0.96 meV, a spread of 12% of their mean.", "With an eighth of the points on the mesh for the Fermi surface, λ comes out 1% higher, and the transition 0.1 K higher. The density of states on the mesh for the Fermi surface is 6% below the converged one, so λ is probably about as much too low. The figure that is given for the states at the Fermi level is the converged one, and not the mesh's. There were 2 runs, in which the phonons' mesh, the k-points and the Fermi surface's mesh stood for supercells of the following widths. At 14, 28 and 84 Å, the Fermi surface wasn't well resolved, and λ was 0.64. The run at 14, 28 and 112 Å gave this result. The phonons' own mesh wasn't refined.", "The Fermi level lies on a narrow peak, where the density of states is 97% above its mean over about 0.2 eV either way. The smeared phonons don't feel that peak, and scattering would wash it out, so λ may be too high."]}, "run_times": {"this_property": ["r²SCAN single point, 2 runs (17 atoms): 7 s (32 k-points) and 13 s (7×7×7 k-mesh) on 4 vCPUs (AMD EPYC).", "r²SCAN relaxation (17 atoms, 6×6×6 k-mesh, 2 steps): 7 s on 16 vCPUs (AMD EPYC).", "r²SCAN DFPT electron–phonon coupling with its ground state, Boltzmann resistivity and Eliashberg equations, 2 runs (17 atoms, 4×4×4 k-mesh, 2×2×2 q-mesh): 19 min (12×12×12 fine k- and q-mesh) and 21 min (16×16×16 fine k- and q-mesh) on 60 vCPUs (Intel Xeon).", "Together these used 40 vCPU-hours."]}}